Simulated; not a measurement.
{"material": "HfPt₃ on AlN(0001)", "family": "contacts to nitride semiconductors", "design": {"semiconductor": "AlN", "face": "(0001)", "contact": "HfPt3"}, "name": "HfPt₃ on AlN(0001)", "semiconductor": "AlN", "semiconductor_face": "(0001)", "contact": "HfPt3", "contact_structure": "relaxed from COD 1523507", "contact_space_group": "P6_3/mmc", "spin": "none, so any magnetic order is left out", "terminating_element": null, "segregated_element": null, "method": "Periodic cells of alternating semiconductor and contact, each with two interfaces and its own orientation of the contact, which takes the strain. The learned potential PET-MAD chose each cell's endings and arrangement. Our DFT code then relaxed all but the semiconductor's middle in r²SCAN (PAW, 480 eV). A barrier joins r²SCAN's Fermi level to the bulk's HSE06 band edges through the electrostatic potential in that middle, with spin–orbit coupling in the valence edge. It is the named face's, and the interface energy is the mean of that face's and the opposite one's. The interface energy is against the bulk semiconductor and the strained contact, whose strain energy is the learned potential's, at the chemical potentials given, which are in the middle of any range that is left free, and against the pure element for any added atoms. That with no reservoir has each cell at the potentials that favour it least, of those that the two crystals allow. A relaxation has settled once its forces are under 0.12 eV/Å and the next step promises under 0.03 eV, or once they are under 0.35 eV/Å and two steps have gained under 0.03 eV.", "check_against_measurements": {"summary": "This method failed its comparison with measurements on such contacts. Against published electron barriers of 13 contacts on GaN and AlN, it was 1.16 eV off (root mean square), though studies of n-type and p-type layers differ by more than that among themselves. Within one study, the difference between two contacts was 1.00 eV off, which is worse than the 0.42 eV of predicting none. AlGaN₂, BN, most compounds and interface energies are unchecked. That comparison came before the search was made to favour stoichiometric faces, and a rerun of most of its cases was still worse than predicting none. The calculated gaps of GaN and AlN are 3.15 and 5.61 eV, against a measured 3.43 (Liu et al., MRS Proceedings) and 6.02 (Physical Review B 82, 075208, 2010). So these values are this method's, and aren't known to be a real contact's.", "properties": {}}, "notes": ["on this polar face the barrier is rough, as the potential's slope in the semiconductor's middle is followed in a straight line to the face", "every interface is clean and at 0 K; the search lets the outer 3 to 4 Å of each crystal mix, which for a reactive metal can take up most or all of the contact, as that may be only 11 Å thick", "the search is short and can miss the lowest arrangement, and the barriers have no image lowering or band bending", "the k-mesh is shifted to leave out the zone's centre, so states at a band's very edge aren't sampled; a negative barrier means that the Fermi level lies in the band, and its size is rough", "VASP supplied the band edges' small steps from the k-mesh to the true extrema, and the spin–orbit shift", "in choosing the cells, any more or less N than a stoichiometric face has was priced at whichever end of the semiconductor's range of chemical potentials favours it least", "the search could add or remove outer atoms, so the element that meets the contact needn't be the one that usually ends this face"], "electron_barrier_eV": 3.02, "hole_barrier_eV": 2.59, "hse06_band_gap_eV": 5.61, "interface_energy_J_per_m2": 2.01, "interface_energy_with_no_reservoir_J_per_m2": 2.38, "values_are": "means over the cells", "cells_without_a_result": 0, "barrier_standard_error_eV": 0.19, "barrier_standard_error_is": "from the 0.27 eV by which such a contact's cells usually scatter", "chemical_potentials_against_the_elements_eV": {"Al": -1.63, "N": -1.63, "Hf": -2.3, "Pt": -0.77}, "cells": [{"contact_face": "(10-10)", "contact_strains_percent": [0.6, -5.1], "area_angstrom2": 50.1, "formula": "Al54Hf12N54Pt32", "electron_barrier_eV": 3.03, "hole_barrier_eV": 2.58, "interface_energy_J_per_m2": 2.22, "rough_electron_barrier_at_the_opposite_face_eV": 2.64, "k_mesh": [6, 4, 1], "largest_force_eV_per_angstrom": 0.041, "relaxation_settled": true, "thickest_mixed_layer_angstrom": 0.0, "contact_atoms": 44, "contact_atoms_over_3.6_angstrom_from_the_semiconductors": 31, "structure_from_the_learned_potential": {"lattice_angstrom": [[0.0, 5.38, 0.0], [-9.318, 0.0, 0.0], [-4.11, -2.56, 37.228]], "species": ["Pt", "Pt", "Pt", "Pt", "Pt", "Pt", "Hf", "Pt", "Hf", "Hf", "N", "N", "N", "N", "N", "N", "Al", "Al", "Al", "Al", "Al", "Al", "N", "N", "N", "N", "N", "N", "Al", "Al", "Al", "Al", "Al", "Al", "N", "N", "N", "N", "N", "N", "Al", "Al", "Al", "Al", "Al", "Al", "N", "N", "N", "N", "N", "N", "Al", "Al", "Al", "Al", "Al", "Al", "N", "N", "N", "N", "N", "N", "Al", "Al", "Al", "Al", "Al", "Al", "N", "N", "N", "N", "N", "N", "Al", "Al", "Al", "Al", "Al", "Al", "N", "N", "N", "N", "N", "N", "Al", "Al", "Al", "Al", "Al", "Al", "N", "N", "N", "N", "N", "N", "Al", "Al", "Al", "Al", "Al", "Al", "N", "N", "N", "N", "N", "N", "Al", "Al", "Al", "Al", "Al", "Al", "Pt", "Hf", "Pt", "Pt", "Pt", "Pt", "Pt", "Hf", "Pt", "Pt", "Hf", "Hf", "Pt", "Pt", "Pt", "Pt", "Hf", "Pt", "Pt", "Pt", "Pt", "Pt", "Pt", "Hf", "Pt", "Pt", "Pt", "Pt", "Hf", "Hf", "Pt", "Pt", "Hf", "Pt"], "cartesian_positions_angstrom": [[-2.858, 4.068, -14.455], [-2.858, 1.353, -14.431], [-7.628, 1.358, -14.177], [-7.636, 4.065, -14.129], [-0.579, 2.708, -13.562], [-5.225, 1.465, -12.746], [-0.354, 0.016, -12.66], [-3.022, -0.017, -12.138], [-2.774, 2.776, -12.03], [-6.398, 3.652, -11.868], [-9.318, 0.023, -10.492], [-7.667, 2.76, -10.384], [-6.216, 5.242, -10.321], [-4.631, 2.696, -10.31], [-1.649, 2.703, -10.224], [-3.137, 0.027, -10.031], [-9.308, 1.846, -9.85], [-6.184, 1.687, -9.742], [-1.544, 4.52, -9.682], [-7.832, 4.521, -9.645], [-4.657, 4.464, -9.584], [-3.143, 1.784, -9.482], [-9.303, 1.796, -7.896], [-6.208, 1.767, -7.832], [-7.79, 4.493, -7.788], [-1.525, 4.496, -7.781], [-4.673, 4.465, -7.718], [-3.115, 1.801, -7.66], [-7.767, 2.678, -7.219], [-1.518, 2.7, -7.181], [-0.004, 0.031, -7.173], [-6.226, 5.375, -7.159], [-3.098, 5.358, -7.137], [-4.688, 2.678, -7.122], [-6.22, 5.381, -5.278], [-7.766, 2.688, -5.315], [-3.103, 5.367, -5.26], [-4.674, 2.683, -5.251], [0.002, 0.013, -5.287], [-1.535, 2.691, -5.287], [-7.769, 4.48, -4.681], [0.006, 1.798, -4.671], [-4.664, 4.482, -4.667], [-6.223, 1.79, -4.666], [-1.546, 4.482, -4.671], [-3.1, 1.792, -4.679], [-7.765, 4.483, -2.781], [0.0, 1.793, -2.781], [-4.659, 4.483, -2.781], [-6.212, 1.793, -2.781], [-1.553, 4.483, -2.781], [-3.106, 1.793, -2.781], [-6.212, 5.38, -2.193], [-7.765, 2.69, -2.193], [-3.106, 5.38, -2.193], [-4.659, 2.69, -2.193], [0.0, 0.0, -2.193], [-1.553, 2.69, -2.193], [-6.212, 5.38, -0.294], [-7.765, 2.69, -0.294], [-3.106, 5.38, -0.294], [-4.659, 2.69, -0.294], [0.0, 0.0, -0.294], [-1.553, 2.69, -0.294], [-7.765, 4.483, 0.294], [0.0, 1.793, 0.294], [-4.659, 4.483, 0.294], [-6.212, 1.793, 0.294], [-1.553, 4.483, 0.294], [-3.106, 1.793, 0.294], [-7.765, 4.483, 2.193], [0.0, 1.793, 2.193], [-4.659, 4.483, 2.193], [-6.212, 1.793, 2.193], [-1.553, 4.483, 2.193], [-3.106, 1.793, 2.193], [-6.212, 5.38, 2.781], [-7.765, 2.69, 2.781], [-3.106, 5.38, 2.781], [-4.659, 2.69, 2.781], [0.0, 0.0, 2.781], [-1.553, 2.69, 2.781], [-6.21, 5.377, 4.687], [-7.764, 2.692, 4.702], [-3.108, 5.377, 4.687], [-4.659, 2.691, 4.669], [-0.0, 0.002, 4.683], [-1.554, 2.692, 4.702], [-7.766, 4.495, 5.265], [-0.0, 1.788, 5.266], [-4.659, 4.472, 5.269], [-6.195, 1.792, 5.26], [-1.552, 4.494, 5.266], [-3.123, 1.791, 5.261], [-3.138, 1.79, 7.16], [-6.178, 1.791, 7.159], [-4.658, 4.462, 7.174], [-1.546, 4.506, 7.186], [-7.772, 4.507, 7.186], [-9.318, 1.782, 7.196], [-1.589, 2.691, 7.68], [-7.729, 2.691, 7.677], [-3.127, 0.005, 7.752], [-6.19, 0.005, 7.748], [-0.001, 5.376, 7.778], [-4.658, 2.693, 7.818], [-1.618, 2.685, 9.547], [-7.699, 2.686, 9.544], [-3.137, 5.376, 9.648], [-6.179, 5.377, 9.642], [-4.657, 2.694, 9.799], [-0.0, 0.022, 9.9], [0.001, 1.95, 10.079], [-1.666, 4.402, 10.262], [-7.651, 4.405, 10.255], [-3.09, 1.755, 10.338], [-6.225, 1.755, 10.331], [-4.661, 4.519, 10.399], [0.001, 2.842, 12.358], [0.001, 0.172, 12.377], [-2.324, 4.18, 12.743], [-6.986, 4.175, 12.724], [-6.948, 1.552, 12.761], [-2.367, 1.554, 12.776], [-4.656, 0.108, 12.883], [-4.656, 2.852, 13.75], [0.005, 4.206, 14.726], [0.004, 1.529, 14.732], [-2.414, 0.172, 15.294], [-6.883, 0.171, 15.251], [-6.94, 2.867, 15.413], [-2.374, 2.868, 15.432], [-4.654, 4.192, 16.242], [-4.656, 1.529, 16.235], [-0.007, 2.868, 17.168], [-0.011, 0.183, 17.147], [-6.974, 1.508, 17.876], [-2.351, 1.515, 17.917], [-6.98, 4.217, 17.876], [-2.346, 4.218, 17.925], [-4.662, 2.865, 18.718], [-4.66, 0.172, 18.828], [-0.029, 4.235, 19.603], [-0.023, 1.513, 19.592], [-2.324, 0.195, 20.452], [-7.011, 0.162, 20.363], [-7.001, 2.858, 20.343], [-2.337, 2.882, 20.499], [-4.653, 1.517, 21.225], [-4.648, 4.216, 21.244], [-0.008, 0.168, 22.127], [-0.073, 2.812, 22.198]]}, "structure_relaxed_in_r2scan": {"lattice_angstrom": [[0.0, 5.38, 0.0], [-9.318, 0.0, 0.0], [-4.035, -2.561, 37.232]], "species": ["Pt", "Pt", "Pt", "Pt", "Pt", "Pt", "Hf", "Pt", "Hf", "Hf", "N", "N", "N", "N", "N", "N", "Al", "Al", "Al", "Al", "Al", "Al", "N", "N", "N", "N", "N", "N", "Al", "Al", "Al", "Al", "Al", "Al", "N", "N", "N", "N", "N", "N", "Al", "Al", "Al", "Al", "Al", "Al", "N", "N", "N", "N", "N", "N", "Al", "Al", "Al", "Al", "Al", "Al", "N", "N", "N", "N", "N", "N", "Al", "Al", "Al", "Al", "Al", "Al", "N", "N", "N", "N", "N", "N", "Al", "Al", "Al", "Al", "Al", "Al", "N", "N", "N", "N", "N", "N", "Al", "Al", "Al", "Al", "Al", "Al", "N", "N", "N", "N", "N", "N", "Al", "Al", "Al", "Al", "Al", "Al", "N", "N", "N", "N", "N", "N", "Al", "Al", "Al", "Al", "Al", "Al", "Pt", "Hf", "Pt", "Pt", "Pt", "Pt", "Pt", "Hf", "Pt", "Pt", "Hf", "Hf", "Pt", "Pt", "Pt", "Pt", "Hf", "Pt", "Pt", "Pt", "Pt", "Pt", "Pt", "Hf", "Pt", "Pt", "Pt", "Pt", "Hf", "Hf", "Pt", "Pt", "Hf", "Pt"], "cartesian_positions_angstrom": [[-2.939, 4.062, -14.421], [-2.919, 1.358, -14.403], [-7.678, 1.378, -14.17], [-7.706, 4.081, -14.069], [-0.65, 2.718, -13.555], [-5.293, 1.416, -12.807], [-0.398, 0.033, -12.64], [-3.044, 0.004, -12.109], [-2.819, 2.764, -12.021], [-6.426, 3.594, -11.895], [-9.334, 0.026, -10.467], [-7.671, 2.753, -10.352], [-6.208, 5.246, -10.309], [-4.614, 2.707, -10.251], [-1.664, 2.709, -10.186], [-3.133, 0.036, -9.997], [-9.319, 1.853, -9.856], [-6.169, 1.687, -9.744], [-1.555, 4.518, -9.675], [-7.828, 4.532, -9.663], [-4.655, 4.465, -9.581], [-3.14, 1.789, -9.463], [-9.304, 1.795, -7.874], [-6.206, 1.768, -7.814], [-7.786, 4.494, -7.784], [-1.522, 4.496, -7.756], [-4.672, 4.469, -7.695], [-3.112, 1.802, -7.627], [-7.766, 2.68, -7.231], [-1.515, 2.7, -7.183], [0.0, 0.031, -7.178], [-6.225, 5.377, -7.165], [-3.095, 5.358, -7.141], [-4.687, 2.681, -7.127], [-6.221, 5.382, -5.27], [-7.764, 2.69, -5.309], [-3.101, 5.366, -5.25], [-4.673, 2.684, -5.243], [0.006, 0.014, -5.279], [-1.534, 2.692, -5.275], [-7.768, 4.48, -4.687], [0.008, 1.799, -4.678], [-4.664, 4.482, -4.675], [-6.223, 1.792, -4.674], [-1.543, 4.483, -4.678], [-3.099, 1.792, -4.688], [-7.765, 4.483, -2.781], [0.0, 1.793, -2.781], [-4.659, 4.483, -2.781], [-6.212, 1.793, -2.781], [-1.553, 4.483, -2.781], [-3.106, 1.793, -2.781], [-6.212, 5.38, -2.193], [-7.765, 2.69, -2.193], [-3.106, 5.38, -2.193], [-4.659, 2.69, -2.193], [0.0, 0.0, -2.193], [-1.553, 2.69, -2.193], [-6.212, 5.38, -0.294], [-7.765, 2.69, -0.294], [-3.106, 5.38, -0.294], [-4.659, 2.69, -0.294], [0.0, 0.0, -0.294], [-1.553, 2.69, -0.294], [-7.765, 4.483, 0.294], [0.0, 1.793, 0.294], [-4.659, 4.483, 0.294], [-6.212, 1.793, 0.294], [-1.553, 4.483, 0.294], [-3.106, 1.793, 0.294], [-7.765, 4.483, 2.193], [0.0, 1.793, 2.193], [-4.659, 4.483, 2.193], [-6.212, 1.793, 2.193], [-1.553, 4.483, 2.193], [-3.106, 1.793, 2.193], [-6.212, 5.38, 2.781], [-7.765, 2.69, 2.781], [-3.106, 5.38, 2.781], [-4.659, 2.69, 2.781], [0.0, 0.0, 2.781], [-1.553, 2.69, 2.781], [-6.21, 5.377, 4.679], [-7.763, 2.692, 4.694], [-3.109, 5.377, 4.679], [-4.659, 2.692, 4.663], [-0.0, 0.002, 4.674], [-1.555, 2.692, 4.694], [-7.767, 4.496, 5.272], [-0.001, 1.786, 5.272], [-4.659, 4.472, 5.278], [-6.194, 1.791, 5.266], [-1.552, 4.496, 5.273], [-3.124, 1.79, 5.266], [-3.14, 1.788, 7.154], [-6.178, 1.789, 7.154], [-4.659, 4.461, 7.175], [-1.547, 4.507, 7.178], [-7.772, 4.508, 7.177], [-9.318, 1.781, 7.183], [-1.59, 2.691, 7.689], [-7.729, 2.691, 7.687], [-3.126, 0.004, 7.771], [-6.192, 0.004, 7.768], [-0.001, 5.376, 7.809], [-4.659, 2.69, 7.841], [-1.622, 2.681, 9.535], [-7.698, 2.682, 9.534], [-3.134, 5.377, 9.654], [-6.184, 5.378, 9.65], [-4.659, 2.691, 9.803], [-0.001, 0.02, 9.862], [-0.001, 1.947, 10.084], [-1.662, 4.39, 10.278], [-7.657, 4.393, 10.273], [-3.08, 1.758, 10.353], [-6.239, 1.758, 10.348], [-4.661, 4.521, 10.402], [-0.002, 2.833, 12.34], [-0.0, 0.176, 12.356], [-2.292, 4.194, 12.77], [-7.025, 4.191, 12.758], [-6.943, 1.557, 12.783], [-2.376, 1.557, 12.792], [-4.658, 0.078, 12.851], [-4.656, 2.86, 13.731], [0.003, 4.197, 14.703], [0.004, 1.531, 14.702], [-2.402, 0.17, 15.304], [-6.898, 0.167, 15.265], [-6.937, 2.862, 15.394], [-2.375, 2.863, 15.411], [-4.652, 4.188, 16.251], [-4.656, 1.53, 16.244], [-0.005, 2.863, 17.136], [-0.014, 0.174, 17.138], [-6.978, 1.506, 17.871], [-2.35, 1.511, 17.912], [-6.979, 4.215, 17.868], [-2.343, 4.211, 17.916], [-4.667, 2.865, 18.706], [-4.653, 0.172, 18.826], [-0.024, 4.229, 19.572], [-0.015, 1.499, 19.559], [-2.315, 0.191, 20.456], [-7.012, 0.154, 20.363], [-6.991, 2.85, 20.358], [-2.348, 2.876, 20.501], [-4.654, 1.513, 21.236], [-4.643, 4.218, 21.267], [0.002, 0.16, 22.105], [-0.084, 2.789, 22.137]]}}, {"contact_face": "(0001)", "contact_strains_percent": [-5.1, -5.1], "area_angstrom2": 25.1, "formula": "Al27Hf8N27Pt23", "electron_barrier_eV": 3.01, "hole_barrier_eV": 2.6, "interface_energy_J_per_m2": 1.8, "rough_electron_barrier_at_the_opposite_face_eV": 3.16, "k_mesh": [6, 6, 1], "largest_force_eV_per_angstrom": 0.116, "relaxation_settled": true, "thickest_mixed_layer_angstrom": 0.0, "contact_atoms": 31, "contact_atoms_over_3.6_angstrom_from_the_semiconductors": 24, "structure_from_the_learned_potential": {"lattice_angstrom": [[0.0, 5.38, 0.0], [-4.659, -2.69, 0.0], [-0.618, 1.078, 42.203]], "species": ["Pt", "Hf", "Pt", "Pt", "Pt", "Pt", "Hf", "N", "N", "N", "Al", "Al", "Al", "N", "N", "N", "Al", "Al", "Al", "N", "N", "N", "Al", "Al", "Al", "N", "N", "N", "Al", "Al", "Al", "N", "N", "N", "Al", "Al", "Al", "N", "N", "N", "Al", "Al", "Al", "N", "N", "N", "Al", "Al", "Al", "N", "N", "N", "Al", "Al", "Al", "N", "N", "N", "Al", "Al", "Al", "Pt", "Pt", "Pt", "Hf", "Hf", "Pt", "Pt", "Pt", "Pt", "Pt", "Pt", "Hf", "Hf", "Pt", "Pt", "Pt", "Pt", "Pt", "Pt", "Hf", "Hf", "Pt", "Pt", "Pt"], "cartesian_positions_angstrom": [[-3.27, 0.242, -14.864], [-0.917, 1.547, -14.768], [-0.939, 4.25, -14.647], [-3.247, 2.918, -14.645], [-0.056, 0.06, -12.329], [-1.613, 2.749, -12.307], [-2.935, -0.32, -12.309], [-3.1, -0.013, -10.271], [-0.009, 0.007, -10.204], [-1.545, 2.681, -10.182], [-3.109, 1.792, -9.692], [-0.005, 1.784, -9.663], [-1.535, 4.474, -9.639], [-3.109, 1.788, -7.782], [-4.655, -0.896, -7.766], [-1.554, -0.896, -7.757], [-1.556, 2.684, -7.175], [-3.108, 0.002, -7.169], [-4.655, 2.689, -7.17], [-3.106, 0.0, -5.272], [0.002, -0.001, -5.273], [-1.555, 2.687, -5.276], [-0.001, 1.793, -4.68], [-1.553, 4.481, -4.681], [-3.106, 1.792, -4.677], [0.0, 1.793, -2.781], [-1.553, 4.483, -2.781], [-3.106, 1.793, -2.781], [-3.106, 0.0, -2.193], [0.0, 0.0, -2.193], [-1.553, 2.69, -2.193], [-3.106, 0.0, -0.294], [0.0, 0.0, -0.294], [-1.553, 2.69, -0.294], [0.0, 1.793, 0.294], [-1.553, 4.483, 0.294], [-3.106, 1.793, 0.294], [0.0, 1.793, 2.193], [-1.553, 4.483, 2.193], [-3.106, 1.793, 2.193], [-3.106, 0.0, 2.781], [0.0, 0.0, 2.781], [-1.553, 2.69, 2.781], [-3.106, 0.0, 4.69], [-0.0, 0.0, 4.693], [-1.553, 2.69, 4.679], [-0.005, 1.798, 5.267], [-1.554, 4.477, 5.267], [-3.1, 1.796, 5.267], [-0.01, 1.804, 7.176], [-3.092, 1.799, 7.176], [-1.555, 4.47, 7.176], [-4.658, -2.688, 7.722], [-3.106, 0.001, 7.735], [-1.553, 2.691, 7.79], [-4.658, -2.689, 9.606], [-3.105, 0.0, 9.636], [-1.554, 2.69, 9.779], [-4.625, -0.933, 10.277], [-1.535, -0.847, 10.277], [-3.157, 1.782, 10.278], [-3.864, 1.322, 12.67], [-3.895, -1.317, 12.672], [-1.595, -0.024, 12.671], [-1.564, 2.685, 13.221], [-0.02, 5.373, 15.025], [-2.353, 1.322, 15.45], [-2.361, -1.339, 15.451], [-4.66, -0.001, 15.455], [-3.908, -1.357, 17.812], [-1.563, -0.007, 17.81], [-3.905, 1.348, 17.814], [-1.573, 2.684, 17.876], [-3.126, -0.004, 20.165], [-0.789, 1.329, 20.247], [-3.142, 2.688, 20.242], [-0.79, 4.046, 20.242], [-3.9, 1.336, 22.623], [-1.571, -0.01, 22.64], [-3.898, -1.353, 22.64], [-1.572, 2.684, 22.632], [-0.032, 5.395, 25.09], [-2.353, 1.334, 25.006], [-2.361, -1.33, 25.076], [-4.671, -0.005, 25.011]]}, "structure_relaxed_in_r2scan": {"lattice_angstrom": [[0.0, 5.38, 0.0], [-4.659, -2.69, 0.0], [-0.593, 1.028, 42.243]], "species": ["Pt", "Hf", "Pt", "Pt", "Pt", "Pt", "Hf", "N", "N", "N", "Al", "Al", "Al", "N", "N", "N", "Al", "Al", "Al", "N", "N", "N", "Al", "Al", "Al", "N", "N", "N", "Al", "Al", "Al", "N", "N", "N", "Al", "Al", "Al", "N", "N", "N", "Al", "Al", "Al", "N", "N", "N", "Al", "Al", "Al", "N", "N", "N", "Al", "Al", "Al", "N", "N", "N", "Al", "Al", "Al", "Pt", "Pt", "Pt", "Hf", "Hf", "Pt", "Pt", "Pt", "Pt", "Pt", "Pt", "Hf", "Hf", "Pt", "Pt", "Pt", "Pt", "Pt", "Pt", "Hf", "Hf", "Pt", "Pt", "Pt"], "cartesian_positions_angstrom": [[-3.277, 0.273, -14.877], [-0.933, 1.593, -14.766], [-0.948, 4.291, -14.621], [-3.264, 2.954, -14.612], [-0.068, 0.086, -12.32], [-1.624, 2.764, -12.282], [-2.942, -0.311, -12.329], [-3.094, -0.02, -10.284], [-0.002, 0.004, -10.195], [-1.54, 2.675, -10.176], [-3.104, 1.788, -9.688], [0.001, 1.779, -9.66], [-1.527, 4.469, -9.643], [-3.107, 1.781, -7.774], [-4.651, -0.898, -7.757], [-1.554, -0.9, -7.752], [-1.554, 2.681, -7.174], [-3.105, -0.002, -7.163], [-4.653, 2.685, -7.171], [-3.105, -0.002, -5.267], [0.002, -0.003, -5.272], [-1.554, 2.686, -5.273], [0.0, 1.791, -4.68], [-1.551, 4.48, -4.681], [-3.105, 1.791, -4.678], [0.0, 1.793, -2.781], [-1.553, 4.483, -2.781], [-3.106, 1.793, -2.781], [-3.106, 0.0, -2.193], [0.0, 0.0, -2.193], [-1.553, 2.69, -2.193], [-3.106, 0.0, -0.294], [0.0, 0.0, -0.294], [-1.553, 2.69, -0.294], [0.0, 1.793, 0.294], [-1.553, 4.483, 0.294], [-3.106, 1.793, 0.294], [0.0, 1.793, 2.193], [-1.553, 4.483, 2.193], [-3.106, 1.793, 2.193], [-3.106, 0.0, 2.781], [0.0, 0.0, 2.781], [-1.553, 2.69, 2.781], [-3.109, 0.0, 4.688], [-0.003, 0.0, 4.688], [-1.556, 2.69, 4.674], [-0.01, 1.797, 5.268], [-1.556, 4.475, 5.268], [-3.103, 1.797, 5.268], [-0.02, 1.801, 7.171], [-3.099, 1.801, 7.17], [-1.56, 4.468, 7.17], [-4.666, -2.69, 7.731], [-3.112, 0.0, 7.73], [-1.56, 2.69, 7.801], [-4.669, -2.69, 9.608], [-3.115, 0.001, 9.608], [-1.563, 2.69, 9.781], [-4.622, -0.928, 10.266], [-1.558, -0.839, 10.273], [-3.169, 1.769, 10.273], [-3.845, 1.326, 12.684], [-3.904, -1.312, 12.668], [-1.59, -0.044, 12.687], [-1.561, 2.679, 13.221], [-0.005, 5.376, 15.028], [-2.337, 1.323, 15.449], [-2.353, -1.33, 15.44], [-4.642, 0.005, 15.44], [-3.901, -1.356, 17.813], [-1.554, -0.005, 17.824], [-3.897, 1.351, 17.82], [-1.564, 2.687, 17.861], [-3.121, -0.005, 20.191], [-0.783, 1.324, 20.262], [-3.142, 2.687, 20.25], [-0.784, 4.046, 20.254], [-3.899, 1.342, 22.64], [-1.567, -0.006, 22.672], [-3.896, -1.351, 22.667], [-1.572, 2.69, 22.648], [-0.031, 5.407, 25.137], [-2.353, 1.338, 25.024], [-2.355, -1.324, 25.134], [-4.658, 0.003, 25.027]]}}], "notes_on_the_results": {"notes": ["the search could add or remove atoms at the chemical potentials given, as if from a reservoir, and the interface energy includes what that gained; had the two crystals been their only source, with pure elements left over, the same cells would give 2.38 J/m², or less if those elements reacted in turn"]}, "run_times": ["structure search with the learned potential PET-MAD, 2 runs (85 to 152 atoms): 413 to 895 s each on 16 vCPUs (AMD EPYC, Intel Xeon).", "r²SCAN relaxation in our DFT code, 2 runs (85 to 152 atoms): 279 to 348 s each on 16 vCPUs (AMD EPYC).", "r²SCAN single point in our DFT code (152 atoms): 735 s on 16 vCPUs (AMD EPYC).", "r²SCAN single point in our DFT code (85 atoms): 156 s on 16 vCPUs (AMD EPYC)."]}